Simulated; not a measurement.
{"formula": "K2TiSnCl8", "space_group": "P2/m", "property": "Bader charges", "method": {"name": "r²SCAN+rVV10, with Bader's analysis of the density", "program": "our DFT code", "known_error": "In our tests on over 100 crystals, our DFT code's and VASP's mean charges of an element differed by 0.01 e in the median, and by about 0.3 e at most, in perchlorates, where our DFT code's match a calculation with all the electrons."}, "notes": ["Sites are numbered by element in the order of the structure's list, and are given only where an element's atoms differ by 0.05 e or more.", "A Bader charge is not an oxidation state: in a salt it's usually smaller, and in an alloy it also counts how the atoms share the space.", "Our own script averages the atoms' charges, and gives any maximum of the density on a bond between two like atoms of a non-metal or metalloid to those atoms.", "The values leave out spin–orbit coupling."], "caution": "The crystal's structure or ground state is in some doubt; see the notes after the results.", "structure": {"cell": {"a": 5.913, "b": 8.126, "c": 7.225, "beta": 88.82}, "sites": [["K", "2i", 0, 0.2398, 0], ["Ti", "1g", 0.5, 0, 0.5], ["Sn", "1h", 0.5, 0.5, 0.5], ["Cl", "2m", 0.3048, 0, 0.2226], ["Cl", "2n", 0.2579, 0.5, 0.193], ["Cl", "4o", 0.2599, 0.2101, 0.6186]], "relaxed_in": "r²SCAN+rVV10", "starting_structure": "a calculated one from the Alexandria database"}, "values": {"mean_charges_e": {"K": 0.86, "Ti": 2.09, "Sn": 1.43, "Cl": -0.65}, "charges_of_unlike_sites_e": {"Cl1": -0.64, "Cl2": -0.74, "Cl3": -0.62}, "mean_basin_volumes_Å3": {"K": 21.4, "Ti": 8.4, "Sn": 22.5, "Cl": 33.1}}, "ground_state": {"method": "r²SCAN+rVV10", "program": "our DFT code", "energy_above_hull_meV_per_atom": 104, "magnetic_order": "none"}, "notes_on_the_results": {"notes": ["The basins leave out 3% of the cell, where the density is under 0.001 electrons per bohr³.", "The remaining notes are on the crystal's structure and ground state.", "At its size, the gap in r²SCAN+rVV10 is typically 20 to 40% too narrow, by our tests, and can be under half the real one."]}, "run_times": {"this_property": ["Our DFT code, r²SCAN+rVV10 single point with Bader charges (12 atoms, 120 k-points): 16 s on 16 vCPUs (Intel Xeon)."]}}